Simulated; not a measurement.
{"formula": "La2NiNpS5", "space_group": "Cmc2_1", "property": "Bader charges", "method": {"name": "r²SCAN, with Bader's analysis of the density", "program": "our DFT code", "known_error": "In our tests on over 100 crystals, our DFT code's and VASP's mean charges of an element differed by 0.01 e in the median, and by about 0.3 e at most, in perchlorates, where our DFT code's match a calculation with all the electrons."}, "notes": ["Sites are numbered by element in the order of the structure's list, and are given only where an element's atoms differ by 0.05 e or more.", "A Bader charge is not an oxidation state: in a salt it's usually smaller, and in an alloy it also counts how the atoms share the space.", "Our own script averages the atoms' charges, and gives any maximum of the density on a bond between two like atoms of a non-metal or metalloid to those atoms.", "Electrons between the atoms, as in an electride, count as an atom's unless the density has a maximum there.", "The values leave out spin–orbit coupling.", "The remaining notes are on the crystal's structure and ground state.", "A partly filled 5f shell has several states in r²SCAN, and a calculation can end in one that is up to 0.1 eV per atom above the lowest, with another gap and another ranking of the magnetic orders. In our tests, r²SCAN's volumes for metals with moments on uranium, plutonium or americium ran from 6% too small to 15% too large.", "The ground state's moments on neptunium are the spins alone, without the orbital moments that spin–orbit coupling brings. The real moments on neptunium, and their order, may be quite different, and in many such metals they vanish.", "DFT can miss strong correlation in the 5f bands of neptunium, so the real states at the Fermi level may be quite different.", "Without a U, r²SCAN can turn an insulating sulfide or selenide with moments into a metal, as r²SCAN did GaV₄S₈ in our tests, though most such metals had no gap in HSE06 either.", "r²SCAN can give a metal moments that are too large, or that the real one lacks, and can choose the wrong order."], "caution": "The crystal's structure or ground state is in some doubt; see the notes after the results.", "structure": {"cell": {"a": 3.957, "b": 16.788, "c": 12.118}, "sites": [["La", "4a", 0, 0.1164, 0], ["La", "4a", 0, 0.1164, 0.3464], ["Ni", "4a", 0, 0.4469, 0.0751], ["Np", "4a", 0, 0.1787, 0.677], ["S", "4a", 0, 0.0158, 0.6568], ["S", "4a", 0, 0.3037, 0.3393], ["S", "4a", 0, 0.3163, 0.0151], ["S", "4a", 0, 0.3435, 0.6719], ["S", "4a", 0, 0.4963, 0.4073]], "relaxed_in": "r²SCAN", "starting_structure": "a calculated one from the Alexandria database"}, "values": {"mean_charges_e": {"La": 1.89, "Ni": 0.4, "Np": 1.83, "S": -1.2}, "charges_of_unlike_sites_e": {"S1": -1.06, "S2": -1.27, "S3": -1.22, "S4": -1.29, "S5": -1.16}, "mean_basin_volumes_Å3": {"La": 20.7, "Ni": 12.8, "Np": 20.1, "S": 25.4}}, "ground_state": {"method": "r²SCAN", "program": "our DFT code", "energy_above_hull_meV_per_atom": 65, "magnetic_order": "antiferromagnetic", "kind_of_order_is_decided_in_this_method": false}, "notes_on_the_results": {"notes": ["The remaining notes are on the crystal's structure and ground state.", "The magnetic order is undecided, since the lowest states are too close to rank with confidence."]}, "run_times": {"this_property": ["Our DFT code, r²SCAN single point with Bader charges (36 atoms, 120 k-points, spin-polarised): 28 min on 32 vCPUs (Intel Xeon)."]}}